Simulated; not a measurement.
{"formula": "Zr2As2TeS", "space_group": "Imm2", "property": "relaxed structure and formation energy", "method": {"name": "r²SCAN", "program": "dft", "known_error": "On compounds other than oxides and halides in our tests, it missed measured formation enthalpies by 0.06 eV per atom and volumes by 1.6% on average. Its competing phases and elements may have used any of our builds. Put on one zero, their energies agreed within 0.13 meV per atom in nine of ten, but about one magnetic run in fifty ended in another state."}, "notes": ["A learned potential took the relaxation's first steps, and DFT finished it. No distortion of lower symmetry was looked for, except any that an order of spins or orbitals brings, so the crystal may be unstable against one.", "The values with spin–orbit coupling rest on a further run, with no atom moved. All the others leave it out.", "The hull is built from a list of measured and predicted phases of these elements, in the same method. Most of those were relaxed by a learned potential and then loosely by DFT, which in a few left the potential's cell as it was.", "In our tests the cohesive energies of 22 transition metals missed by 0.4 eV per atom on average, and a compound carries its elements' errors in proportion.", "A label such as Zr1 counts that element's sites, in the structure's order.", "Our list of phases has no other structure of this formula, so none was compared."], "caution": "Some of these results are doubtful; see the notes after them.", "structure": {"cell": {"a": 3.683, "b": 5.32, "c": 13.068}, "sites": [["Zr", "2a", 0, 0, 0], ["Zr", "2a", 0, 0, 0.2559], ["As", "4d", 0, 0.2387, 0.625], ["Te", "2b", 0, 0.5, 0.3323], ["S", "2b", 0, 0.5, 0.9081]], "relaxed_in": "r²SCAN", "before_relaxation": {"source": "a calculated one from the Open Quantum Materials Database", "space_group": "Imm2", "cell": {"a": 3.676, "b": 5.35, "c": 13.104}, "sites": [["Zr", "2a", 0, 0, 0], ["Zr", "2a", 0, 0, 0.2559], ["As", "4d", 0, 0.2397, 0.6251], ["Te", "2b", 0, 0.5, 0.3309], ["S", "2b", 0, 0.5, 0.9096]]}}, "values": {"formation_energy_eV_per_atom": -1.126, "energy_above_hull_meV_per_atom": 90, "cohesive_energy_eV_per_atom": 4.85, "band_gap_eV": 0.0, "states_at_fermi_level_per_eV_per_atom": 0.07, "unenhanced_sommerfeld_coefficient_mJ_per_K2_per_mol_of_atoms": 0.18, "density_g_per_cm3": 6.38, "volume_Å3_per_atom": 21.33, "magnetic_order": "none", "formation_energy_with_spin_orbit_eV_per_atom": -1.126, "band_gap_with_spin_orbit_eV": 0.0, "states_at_fermi_level_with_spin_orbit_per_eV_per_atom": 0.06, "dimensions_of_bonding": 3, "is_polar": true, "nearest_neighbours_Å": {"As–As": 2.54, "Zr–S": 2.71, "Zr–As": 2.83, "Zr–Te": 2.84}, "neighbours": {"Zr1": "4 As at 2.83 Å, 2 Te at 2.86 Å, 2 S at 2.92 Å and 3 Zr (1 at 3.34 and 2 at 3.68 Å)", "Zr2": "2 S at 2.71 Å, 2 Te at 2.84 Å, 4 As at 2.87 Å and 1 Zr at 3.34 Å", "As": "2 As at 2.54 and 2.78 Å and 4 Zr (2 at 2.83 and 2 at 2.87 Å)", "Te": "4 Zr (2 at 2.84 and 2 at 2.86 Å)", "S": "4 Zr (2 at 2.71 and 2 at 2.92 Å)"}, "lowest_mixture_of_other_formulas": [{"formula": "ZrAsS", "space_group": "Immm", "share_of_atoms": 0.5, "formation_energy_eV_per_atom": -1.415, "structure_is_from": "Alexandria"}, {"formula": "ZrAsTe", "space_group": "Immm", "share_of_atoms": 0.5, "formation_energy_eV_per_atom": -1.016, "structure_is_by_analogy": true}], "energy_above_that_mixture_meV_per_atom": 90}, "notes_on_the_results": {"notes": ["The states at the Fermi level are averaged over about 0.1 eV. Its bands overlap so little that this average may be what gives it most of them, so they and the Sommerfeld coefficient are only rough.", "Through its 4 As, 2 Te and 2 S, each Zr shares faces with 3 Zr, edges with 6 Zr, and corners with 2 Zr.", "The formation energy is relative to ω-Zr (lower in r²SCAN than its usual form), black As (not its usual form), trigonal Te and orthorhombic S₈.", "No lower state came from starting with parallel spins.", "It has no gap, as the valence and conduction bands overlap, by at least 0.08 eV.", "With spin–orbit coupling it has no gap, as the valence and conduction bands overlap by at least 0.07 eV. Without it there is none, as they overlap by at least 0.08 eV. The two overlaps come from different k-points, so a change in them needn't all be the coupling's.", "Its bands, in r²SCAN, touch or overlap only slightly, and that functional can close a real gap."]}, "run_times": {"relaxation_and_ground_state": ["The learned potential PET-MAD, first guess at the structure, which DFT may not use (6 atoms): 14 s on 4 vCPUs (AMD EPYC).", "r²SCAN single point, 5 runs (6 atoms): from 7 s (240 k-points, light settings) to 17 s (240 k-points, spin-polarised, light settings) on 4 vCPUs, summing to 67 s.", "r²SCAN relaxation (6 atoms, 320 k-points, 7 steps): 39 s on 4 vCPUs (Intel Xeon).", "r²SCAN relaxation (6 atoms, 800 k-points, 5 steps): 15 s on 16 vCPUs (Intel Xeon).", "r²SCAN single point with band energies, 2 runs (6 atoms, 432 k-points): 13 s (bands at 327 k-points) and 20 s (bands at 916 k-points) on 16 vCPUs (AMD EPYC).", "r²SCAN single point with band energies, 2 runs (6 atoms, 432 k-points): 17 s (bands at 8 k-points) and 22 s (bands at 35 k-points) on 4 vCPUs (Intel Xeon).", "r²SCAN single point with density of states (6 atoms, 243 k-points, 1,944-point k-mesh for the density of states): 11 s on 16 vCPUs (AMD EPYC).", "r²SCAN+SOC single point with density of states (6 atoms, 243 k-points, 1,944-point k-mesh for the density of states): 58 s on 16 vCPUs (AMD EPYC).", "r²SCAN+SOC single point with band energies (6 atoms, 243 k-points, bands at 12 k-points): 11 s on 16 vCPUs (AMD EPYC).", "Together these used 45 vCPU-minutes."]}}